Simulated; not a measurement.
{"formula": "Li2CO3", "space_group": "C2/c", "property": "relaxed structure and ground state", "method": {"name": "r²SCAN", "program": "VASP 6.6.1", "in_general": "The crystal is relaxed with density functional theory in VASP, a plane-wave PAW code, using r²SCAN, a meta-GGA functional, with spin. DFT starts from a learned potential's guess (PET-MAD or PET-OMat) where that lies near the starting structure, and from the starting structure too where the guess goes far. A few collinear magnetic orders are tried wherever a moment survives, and the relaxation keeps the starting symmetry unless such an order lowers it. All this is at 0 K, for perfectly ordered crystals, without zero-point energy, spin–orbit coupling, a Hubbard U or long-range dispersion forces. VASP gives the energies, forces and stresses, and our own optimiser moves the atoms and the cell, with the stress corrected for the finite cutoff."}, "structure": {"cell": {"a": 8.326, "b": 4.98, "c": 6.145, "beta": 114.3}, "sites": [["Li", "8f", 0.1973, 0.0532, 0.3361], ["C", "4e", 0, 0.5664, 0.25], ["O", "4e", 0, 0.822, 0.25], ["O", "8f", 0.1467, 0.4358, 0.3137]], "relaxed_in": "r²SCAN", "starting_structure": "a measured one from the Crystallography Open Database", "before_relaxation": {"space_group": "C2/c", "cell": {"a": 8.353, "b": 4.974, "c": 6.189, "beta": 114.68}, "sites": [["Li", "8f", 0.1955, 0.0557, 0.3312], ["C", "4e", 0, 0.5676, 0.25], ["O", "4e", 0, 0.8231, 0.25], ["O", "8f", 0.1468, 0.4366, 0.3136]]}}, "values": {"volume_Å3_per_atom": 9.68, "density_g_per_cm3": 2.11, "formation_energy_eV_per_atom": -2.023, "cohesive_energy_eV_per_atom": 5.22, "band_gap_eV": 5.8, "least_direct_gap_eV": 5.93, "magnetic_order": "none"}, "measured": ["Measured at an unlisted temperature: a = 8.353 Å, b = 4.974 Å, c = 6.189 Å and β = 114.68° (Idemoto et al., Journal of Physics and Chemistry of Solids, 1998; COD 9009642). The relaxed volume is 0.6% smaller. In the measured cell, the relaxed fractional coordinates put every atom within 0.03 Å of its measured place."], "notes_on_the_results": {"notes": ["Relaxed Li₂CO₃: space group C2/c, 12 atoms in the primitive cell, 9.68 Å³ per atom, 2.11 g/cm³", "Neighbours: Li has 4 O at 1.89 to 2.01 Å [LiO₄ tetrahedron, angles 94 to 116°]. C has 3 O (1 at 1.27 and 2 at 1.29 Å). O1 has 1 C at 1.27 Å and 2 Li at 1.89 Å. O2 has 1 C at 1.29 Å and 3 Li (1 at 1.94, 1 at 1.96 and 1 at 2.01 Å). The shortest Li–Li distance is 2.69 Å.", "Formation energy: −2.023 eV per atom, from bcc Li (space group Im-3m), graphite (space group P6_3/mmc) and O₂ molecules.", "Cohesive energy: 5.22 eV per atom, from free atoms. The elements' own are Li 1.58, C 7.61, O 2.81.", "Magnetism: no moments survive from a start with parallel spins.", "Band gap (r²SCAN): 5.80 eV, indirect, from a point near k = (0, 0.67, 0) to a point near k = (0.18, 0, −0.06). The least direct gap is 5.93 eV, at a point near k = (0.3, 0, −0.13). Here k is in the reciprocal axes of the conventional cell."]}, "run_times": {"this_calculation": ["VASP, r²SCAN single point, 2 runs (12 atoms): 93 s (45 k-points, spin-polarised, light settings) and 2.4 min (180 k-points) on 4 vCPUs (AMD EPYC).", "The learned potential PET-OMat, finite-difference Hessian to precondition DFT's relaxation (12 atoms): 11 s on 4 vCPUs (Intel Xeon).", "VASP, r²SCAN relaxation (12 atoms, 45 k-points, 3 steps): 1.9 min on 16 vCPUs (AMD EPYC).", "VASP, r²SCAN single point with band energies (12 atoms, 72 k-points, bands at 204 k-points): 4.8 min on 4 vCPUs (AMD EPYC).", "Together these used 66 vCPU-minutes."]}}